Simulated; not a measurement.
{"material": "amorphous WO₃", "defect": "holes trapped by the film itself, singly and as a closed-shell pair", "method": "These results are calculated by density functional theory, in the hybrid HSE06 unless a key names another functional. The film is modelled by 6 periodic cells, with no surface, which were chosen from 7 for a low energy and a wide gap. First the learned potential PET-MAD-S 1.6 quenched them from the melt at about 70 K/ps, with springs to keep hot anions from pairing. r²SCAN then aged each by keeping whichever of over 100 local disturbances lowered it, and r²SCAN+rVV10 relaxed it to zero stress. Plain r²SCAN then relaxed its atoms once more. Each site is one cell, with the deepest trap that was found in it at each charge. A pair can lie elsewhere than a single carrier, or switch several bonds, so U needn't be one trap's. Our plane-wave PAW DFT code relaxed each charge at fixed volume and spin, first in r²SCAN (500 eV) from distorted starts and from the neighbouring charges' structures, and then in HSE06 (450 eV) from the best of those, at Γ. Spin–orbit coupling and zero-point motion are left out. Charged cells have Kumagai and Oba's correction, and vertical levels that of Gake et al., both in our own code, with the film's dielectric constants from perturbation theory in r²SCAN, at Γ in one to three of its cells.", "known_error": "In our tests, mostly on vacancies, H and main-group guests in oxides and nitrides, a site's thermodynamic level in HSE06 moved by 0.05 eV in VASP at the same structures (root mean square), by 0.2 in a cell four times as large, and by 0.2 with 60% more starts, which moved a mean of six sites by 0.1. Most hardly moved, and a few by 1 eV or more. Those starts moved HSE06's vertical levels by 0.4 eV, and formation energies in both HSE06 and r²SCAN by 0.2, apart from two sites in Si₃N₄. Where we compared them, HSE06's gaps of such cells lay from about 1.5 eV under measured ones (SiO₂ and AlN) to about 1 over (Nb₂O₅), so whether a level near an edge is in a real film's gap isn't settled.", "check_against_measurements": "In HSE06, eleven vertical levels in amorphous oxides were 0.9 eV from measured absorption, photoemission and detrapping energies (root mean square), which misses our bar of 0.6, though an absorption also has the attraction that these leave out. The error in a change was 1.2 eV, against 2.1 for predicting none. HSE06's thermodynamic levels in two silicate glasses failed against redox potentials in melts: under 80% of pairs were in order, and changes were worse than predicting none. A melt compensates each charge and these cells don't, and the errors follow the defect's charge, by about 1 eV for each unit.", "definitions": "A level is the Fermi level at which two relaxed charges are equal in energy, whatever barrier lies between them. A vertical level keeps the atoms of its first charge, and has no attraction between electron and hole. Each method's edges are its own highest filled and lowest empty levels of the same cell with nothing added. They can be tail states, and they and the film's own traps can lie on the miscoordinated atoms that a fast quench leaves. U is the level at which a charge gains an electron less that at which it loses one. A carrier counts as spread if under about half of it lies in a sphere of 15 atoms' volume. So small a cell can't hold a shallow, hydrogen-like state. A state with no unpaired electron is spin-restricted. Each method has its own state of each charge, which is the lowest that it found, except that one with a spread carrier has to be 0.7 eV lower to count. Charges that weren't tried can be lower, as the film itself can trap further carriers. A bond is any contact within 0.45 Å of the covalent radii's sum that no third atom bridges at over 80°.", "charges_tried": ["+2", "+1", "0"], "sites": 6, "levels": [{"charges": "+2/+1", "above_valence_edge_in_hse06_ev": {"mean": 1.96, "standard_deviation": 0.32, "sites": 6}, "below_conduction_edge_in_hse06_ev": {"mean": 1.8, "standard_deviation": 0.44, "sites": 6}, "above_valence_edge_by_site_in_hse06_ev": [1.76, 1.87, 2.04, 1.79, 2.58, 1.74], "above_valence_edge_in_r2scan_ev": {"mean": 1.03, "standard_deviation": 0.26, "sites": 6}}, {"charges": "+1/0", "above_valence_edge_in_hse06_ev": {"mean": 0.99, "standard_deviation": 0.1, "sites": 6}, "below_conduction_edge_in_hse06_ev": {"mean": 2.78, "standard_deviation": 0.17, "sites": 6}, "above_valence_edge_by_site_in_hse06_ev": [0.92, 1.04, 0.93, 1.1, 1.08, 0.84], "above_valence_edge_in_r2scan_ev": {"mean": 0.24, "standard_deviation": 0.11, "sites": 6}}, {"charges": "+2/0", "above_valence_edge_in_hse06_ev": {"mean": 1.47, "standard_deviation": 0.19, "sites": 6}, "below_conduction_edge_in_hse06_ev": {"mean": 2.29, "standard_deviation": 0.3, "sites": 6}, "above_valence_edge_by_site_in_hse06_ev": [1.34, 1.46, 1.48, 1.44, 1.83, 1.29], "above_valence_edge_in_r2scan_ev": {"mean": 0.64, "standard_deviation": 0.17, "sites": 6}}], "vertical_levels": [{"from_charge": "+2", "to_charge": "+1", "above_valence_edge_in_hse06_ev": {"mean": 3.55, "sites": 1}, "below_conduction_edge_in_hse06_ev": {"mean": 0.05, "sites": 1}, "above_valence_edge_by_site_in_hse06_ev": [null, null, 3.55, null, null, null], "notes_on_hse06": ["At 5 of the 6 sites there is no value, as a carrier lay away from the defect, the orbital nearest the gap wasn't the defect's, the changed state wasn't found on it, or a calculation failed. The mean leaves such sites out."]}, {"from_charge": "+1", "to_charge": "0", "above_valence_edge_in_hse06_ev": {"mean": 2.89, "standard_deviation": 0.21, "sites": 6}, "below_conduction_edge_in_hse06_ev": {"mean": 0.88, "standard_deviation": 0.25, "sites": 6}, "above_valence_edge_by_site_in_hse06_ev": [2.9, 2.84, 2.65, 3.07, 3.17, 2.69]}], "u_by_charge_in_hse06_ev": {"+1": {"mean": -0.98, "standard_deviation": 0.29, "sites": 6}}, "states_in_hse06": [{"charge": "+2", "sites_by_where_its_carriers_lie": {"bound": 6}, "sites_where_it_is_the_lowest_of_the_charges_tried_somewhere_in_the_gap": 6, "sites_by_unpaired_electrons": {"0": 6}, "sites_with_a_new_bond_between_anions": {"O–O": 6}}, {"charge": "+1", "sites_by_where_its_carriers_lie": {"bound": 6}, "sites_where_it_is_the_lowest_of_the_charges_tried_somewhere_in_the_gap": 0, "sites_by_unpaired_electrons": {"1": 6}, "sites_by_element_with_most_spin": {"O": 6}}, {"charge": "0", "sites_where_it_is_the_lowest_of_the_charges_tried_somewhere_in_the_gap": 6, "sites_by_unpaired_electrons": {"0": 6}}], "film": {"cells": 6, "atoms_in_a_cell": {"O": 81, "W": 27}, "atoms_of_all_its_cells_by_number_of_bonds_in_r2scan": {"O": {"1": 110, "2": 355, "3": 20, "4": 1}, "W": {"4": 9, "5": 70, "6": 83}}, "density_in_r2scan_rvv10_g_per_cm3": 5.28, "static_dielectric_constant_in_r2scan": 15.91, "electronic_dielectric_constant_in_r2scan": 3.56, "gap_in_hse06_ev": 3.77, "gap_in_r2scan_ev": 2.71}, "run_times": ["a batch of r²SCAN relaxations in our DFT code, 76 runs (108 atoms): 14 to 556 s each on 16 vCPUs (AMD EPYC, Intel Xeon).", "a batch of HSE06 relaxations in our DFT code, 40 runs (108 atoms): 69 to 3,489 s each on 16 vCPUs (AMD EPYC).", "a batch of HSE06 single points in our DFT code, 6 runs (108 atoms): 49 to 173 s each on 16 vCPUs (AMD EPYC)."]}